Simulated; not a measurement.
{"formula": "Be2AmSi2O7", "space_group": "Pmn2_1", "property": "band gap", "method": {"name": "HSE06, without phonons or spin–orbit coupling, but for the values that name the coupling", "program": "our DFT code", "known_error": "We have no test on such magnets, and in our tests on four magnetic dioxides of actinides HSE06 missed the measured gap by 0.3 eV on average."}, "notes": ["With americium this gap may depend on the code: in our one test, of its diiodide, VASP's was 0.4 eV narrower than our DFT code's.", "That is with the moments along c, and is only an estimate, since a magnet's band edges may be other states in the two methods.", "The remaining notes are on the crystal's structure and ground state.", "Nearly all the compounds of Am from which the hull is built are copies of like elements' compounds, so a missing competing phase is likelier than usual.", "A partly filled 5f shell has several states in r²SCAN, and a calculation can end in one that is up to 0.1 eV per atom above the lowest, with another gap and another ranking of the magnetic orders. In our tests against measurement, r²SCAN bound trivalent americium too weakly, by about 0.8 eV for each Am atom, and tetravalent by 0.4. So it can make americium divalent where it really isn't.", "The ground state's moments on americium are the spins alone, without the orbital moments that spin–orbit coupling brings. In trivalent americium, the usual kind, the orbital moment cancels the spin, so americium may really have no moment.", "r²SCAN puts the filled 5f levels of americium too high and the empty ones too low, so the real gap may be much wider than r²SCAN's, as it was by 1.5 to 2 eV in our tests of three dioxides.", "r²SCAN can choose the wrong magnetic order, or give one to a crystal that really has none."], "caution": "The crystal's structure or ground state is in some doubt; see the notes after the results.", "values": {"band_gap_eV": 2.72, "gap_type": "direct", "valence_top_at": "Γ", "conduction_bottom_at": "Γ", "least_direct_gap_eV": 2.72, "band_gap_with_spin_orbit_eV": 2.02}, "structure": {"cell": {"a": 11.515, "b": 4.83, "c": 4.601}, "sites": [["Be", "4b", 0.2496, 0.1681, 0], ["Am", "2a", 0, 0.8076, 0.0031], ["Si", "4b", 0.1272, 0.328, 0.5125], ["O", "2a", 0, 0.212, 0.3958], ["O", "4b", 0.1311, 0.2754, 0.8581], ["O", "4b", 0.1348, 0.6528, 0.4348], ["O", "4b", 0.2272, 0.1411, 0.3548]], "relaxed_in": "r²SCAN", "starting_structure": "a guess, made by putting other elements into another crystal's structure, with its cell estimated from like compounds, by learned potentials and a fit to DFT's volumes"}, "ground_state": {"method": "r²SCAN", "program": "our DFT code", "energy_above_hull_meV_per_atom": 12, "band_gap_eV": 1.28, "band_gap_with_spin_orbit_eV": 0.58, "magnetic_order": "ferromagnetic", "kind_of_order_is_decided_in_this_method": false}, "notes_on_the_results": {"notes": ["Both edges belong to the majority spin.", "The gap with spin–orbit coupling is HSE06's, less the 0.70 eV that the coupling takes from the gap in r²SCAN on this structure.", "The remaining notes are on the crystal's structure and ground state.", "The magnetic order is undecided, since the lowest states are too close to rank with confidence.", "The gap depends on the order: in r²SCAN and on the same k-points, another state, with opposed spins and no net moment, has a gap that is 0.20 eV wider."]}, "run_times": {"this_property": ["Our DFT code, HSE06 single point with band energies (24 atoms, 36 k-points, bands at 5 k-points, spin-polarised): 5.1 min on 16 vCPUs (Intel Xeon).", "Our DFT code, PBEsol+U single point (24 atoms, 12 k-points, spin-polarised): 20 s on 4 vCPUs (Intel Xeon).", "Our DFT code, HSE06 single point (24 atoms, 36 k-points, spin-polarised): 2.4 min on 16 vCPUs (Intel Xeon).", "Together these used 2.0 vCPU-hours."]}}